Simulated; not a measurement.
{"formula": "LaPdGa", "space_group": "Pnma", "property": "surface energy and work function", "of": {"face": "(0 0 1)", "termination": "La, with Pd at 0.73 Å beneath it as cut"}, "method": {"name": "r²SCAN on a slab", "program": "our DFT code", "known_error": "In our r²SCAN tests, work functions were 0.2 eV too low on average and up to 0.7 (37 faces of 16 crystals), and five elements' mean surface energies within 21% of measurement; compounds' are untested."}, "notes": ["The surface stress is rough: in our test on one face of a metal, it went from 0.8 to 1.9 N/m with the mesh and the thickness.", "The cut breaks 17.7 La–Ga (3.12 to 3.25 Å), 11.8 La–Pd (3.11 Å), 5.9 La–La (3.75 Å) and 5.9 Pd–Ga (2.67 Å) bonds per nm², for the two new faces together.", "The slab is bare and stoichiometric. A learned potential (PET-OMat) chose its cut and starting positions, from which r²SCAN relaxed it. A reconstruction may have been missed, and no other thickness was tried."], "caution": "The crystal's structure or ground state is in some doubt; see the notes after the results.", "values": {"surface_energy_J_per_m2": 1.33, "work_function_eV": 2.78, "tensile_surface_stress_averaged_over_directions_N_per_m": 1.9, "outer_atoms_move_out_from_slab_middle_A": {"La": -0.11}}, "structure": {"cell": {"a": 7.289, "b": 4.642, "c": 7.707}, "sites": [["La", "4c", 0.0319, 0.25, 0.192], ["Pd", "4c", 0.2903, 0.25, 0.9023], ["Ga", "4c", 0.1638, 0.25, 0.5772]], "relaxed_in": "r²SCAN", "starting_structure": "a calculated one from the Open Quantum Materials Database", "slab": {"atoms": 24, "thickness_A": 15.4, "surface_cell": {"a": 4.64, "b": 7.29, "gamma": 90.0}}}, "ground_state": {"method": "r²SCAN", "program": "our DFT code", "energy_above_hull_meV_per_atom": 0, "magnetic_order": "none"}, "notes_on_the_results": {"notes": ["Another cut of this face gives 1.24 J/m².", "The remaining notes are on the crystal's structure and ground state.", "Only estimates put some other structures of this formula higher, so one may still be lower. They rest partly on a stored DFT result in ABINIT's r²SCAN, shifted by a fit to the scale of our DFT code's r²SCAN, and partly on a structure that a learned potential relaxed, and DFT didn't."]}, "run_times": {"this_property": ["The learned potential PET-OMat, first guess at the structure, which DFT may not use (12 atoms): 10 s on 4 vCPUs (AMD EPYC).", "The learned potential PET-OMat, screening and relaxations of candidate slabs, 3 runs (at most 112 atoms): from 49 s (1 face) to 4.2 min (13 faces) on 16 vCPUs (AMD EPYC), summing to 5.9 min.", "Our DFT code, r²SCAN relaxation in a fixed cell (24 atoms, 32 k-points, cell with vacuum, 6 steps): 2.4 min on 4 vCPUs (Intel Xeon 6975P-C).", "Our DFT code, r²SCAN single point, 3 runs: from 54 s (12 atoms, 864 k-points) to 4.7 min (24 atoms, 72 k-points, cell with vacuum) on 4 vCPUs, summing to 7.0 min.", "Our DFT code, r²SCAN relaxation in a fixed cell, 4 runs (24 atoms, 40 k-points, cell with vacuum): from 28 s (6 steps) to 46 s (5 steps) on 16 vCPUs, summing to 2.2 min.", "Our DFT code, r²SCAN single point, 5 runs: from 20 s (12 atoms, 864 k-points) to 1.9 min (24 atoms, 96 k-points, cell with vacuum) on 16 vCPUs, summing to 4.1 min.", "Together these used 3.9 vCPU-hours.", "These runs were for 5 cuts of its faces together."]}}